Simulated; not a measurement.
{"material": "amorphous SiO₂/largely crystalline HfO₂ with an oxide layer of Mg, at 10.9×10¹⁴ cations/cm²", "family": "thinner and thicker dipole layers between amorphous silica and largely crystalline hafnia", "design": {"dopant": "Mg", "codopant": null, "share": 50, "cations": 12}, "added_cations_1e14_per_cm2": {"Mg": 10.88}, "method": "Learned potentials made this structure. NEP89 quenched the two films, and PET-MAD relaxed them, and then, with every mass set to 25 u, melted the middle of the stack at 5000 K, held it at 3200 K for 4.5 ps, cooled it to 1400 K in 9 ps and then to 100 K, and relaxed it. r²SCAN at 500 eV (PAW, Γ point, dipole correction) then relaxed it for up to 12 steps, towards 0.12 eV/Å. Atoms tagged 0 stayed where the potentials put them, and those tagged 2 moved as one body. The undoped stacks' and crystalline oxides' values were calculated beforehand in the DFT code, with the same PAW files. A threshold shift is the vacuum step of a blank, which is the same stack with a layer of HfO₂, less this stack's. The blank's layer has as many cations as this one. What HSE06 adds to the blank is taken from a blank with eight. No cell was tested for whether bonds still join the silica to the hafnia.", "check_against_measurements": "At this dose the method failed its check. With La, Al and Y, mean shifts from the blank were 0.37 V off, where predicting no shift gives 0.29, though the three came out in the measured order. From the stack with no layer, which wasn't the check's zero, they were 0.20 V off. The measured values were interpolated or scaled from other doses, and the other elements and quantities are unchecked at this one. Measured with Mg alone, in other stacks: −0.2 V (Ritzenthaler et al., ICICDT 2015) and −0.5 V (Sato et al., VLSI Symposium 2008), both at unknown doses.", "limits": "There is no silicon channel, gate metal or fixed charge, and the layer was put at the interface by hand. The potentials have no explicit long-range electrostatics. PET-MAD's energies favour large dipoles more than r²SCAN's do, so it probably exaggerates differences between layers. The slab's free faces can set its gap. The melt's height is fixed by an assumed volume for each oxide, which the added thickness mostly repeats.", "note": "This is one small glass. Its step scatters from glass to glass by 0.6 to 1.2 V, depending on the layer, so only the mean of many is a prediction. A state's shares are as the DFT code divides it among the atoms, and another division would give other shares.", "zero_of_the_shifts": "The blank only adds HfO₂ to HfO₂, which should shift nothing, yet its vacuum step lies 0.41 ± 0.05 V from that of the stack with no layer, for an unknown cause. So the zero of these shifts is unsure by about that much, and those from the blank were mostly more negative than the measured ones.", "threshold_shift_of_all_cells_V": {"mean": -0.498, "standard_error": 0.091, "cells": 128, "mean_from_the_stack_with_no_layer": -0.088}, "r2SCAN": {"vacuum_step_hafnia_less_silica_eV": 0.434, "slab_gap_eV": 3.596, "highest_filled_state_shares": {"Si": 0.0, "O": 0.95, "Hf": 0.05, "Mg": 0.0}, "lowest_empty_state_shares": {"Si": 0.18, "O": 0.63, "Hf": 0.08, "Mg": 0.11}, "threshold_shift_V": -1.888, "largest_force_left_eV_per_angstrom": 0.11, "dopants": {"Mg": {"effective_coordination_number": 4.67, "oxygen_bond_angstrom": 2.058, "share_of_its_oxygens_on_Si": 0.44, "share_of_its_oxygens_on_Hf": 0.66}}, "Si_O_Si_bridges": 40, "oxygens_on_one_Si": 16, "O_O_bonds": 0}, "structure_from_the_learned_potentials": {"cell_angstrom": [10.5, 10.5, 29.0], "elements": "Si O Si O O O O O O Si O O Si O O O Si O O O Si O O O Si O O O O O Si O Si Si Si Si Si Si O O O O O Si Si O O O Si O O Si O Si Si O O Si O Si O O O O Si O O O O O Si O O O O Hf O O O O Hf O O Hf O Hf Hf O O O O O Hf O Hf O Hf O Hf Hf Hf O Hf O Hf O Hf O Hf O O Hf O O Hf O Hf O O O O O O Hf Hf Hf Hf O O O O Hf O O O O O O O O O Hf O O O O O O O O Mg Mg Mg O Mg Mg O Mg Mg O Mg Mg O O O Mg Mg Mg", "tags": "110101100111101110000000111110101111000111001001001010011001101110010001122221121222121211112112111212122211222112112211121112211222222211112212111111111111111111111111", "positions_angstrom": [[7.821, 1.585, 11.946], [6.368, 1.02, 12.346], [9.562, 9.841, 6.637], [9.432, 4.566, 11.472], [8.583, 8.67, 6.029], [9.062, 0.585, 12.245], [0.525, 2.275, 12.628], [3.155, 3.699, 8.192], [9.185, 4.072, 5.932], [2.291, 6.595, 10.799], [1.234, 10.392, 12.03], [9.805, 7.052, 12.331], [7.567, 7.338, 9.701], [2.905, 9.26, 7.924], [3.024, 0.013, 10.157], [5.821, 3.314, 10.313], [3.205, 9.076, 9.466], [1.441, 1.63, 7.627], [7.373, 2.01, 6.111], [2.531, 6.176, 7.642], [7.741, 3.559, 6.563], [5.068, 5.57, 7.921], [2.299, 7.861, 5.701], [6.284, 1.317, 8.383], [0.068, 0.71, 12.776], [1.452, 2.985, 10.048], [8.962, 6.604, 9.836], [3.462, 5.662, 10.062], [9.309, 1.493, 17.831], [8.574, 0.166, 7.654], [2.358, 6.012, 15.986], [7.752, 3.458, 8.218], [5.633, 7.848, 10.998], [6.891, 2.565, 9.32], [2.817, 0.2, 11.749], [1.06, 9.649, 15.179], [7.122, 0.737, 7.126], [2.515, 6.272, 6.024], [0.587, 4.054, 7.647], [7.463, 9.381, 16.776], [3.014, 1.87, 11.859], [2.516, 6.903, 12.328], [2.121, 0.061, 5.723], [1.067, 1.28, 6.058], [8.615, 4.478, 12.878], [4.037, 5.784, 5.547], [10.129, 0.573, 5.724], [0.891, 5.854, 10.469], [3.575, 5.255, 8.476], [0.416, 9.106, 7.148], [9.326, 6.523, 17.631], [7.108, 8.424, 6.728], [7.446, 5.598, 12.825], [5.492, 5.781, 6.361], [1.964, 9.177, 6.598], [7.234, 8.444, 10.92], [5.316, 7.52, 12.498], [1.657, 3.068, 8.364], [7.347, 8.009, 8.287], [1.739, 2.966, 11.676], [6.247, 6.44, 10.223], [6.373, 9.893, 6.568], [2.156, 8.002, 10.006], [2.077, 4.173, 12.669], [9.917, 6.062, 11.044], [0.985, 2.749, 5.349], [1.237, 5.369, 5.476], [7.972, 1.943, 10.377], [6.233, 7.219, 6.095], [6.572, 4.59, 6.035], [0.334, 4.105, 6.046], [9.581, 4.619, 14.146], [4.592, 9.225, 15.149], [2.354, 8.208, 21.83], [0.591, 3.275, 23.645], [4.103, 7.095, 22.117], [5.848, 5.688, 21.631], [7.697, 1.318, 15.135], [4.467, 4.523, 18.992], [7.607, 0.468, 23.582], [3.849, 3.412, 17.521], [4.099, 3.279, 23.644], [0.597, 0.466, 23.588], [4.097, 1.844, 22.119], [9.742, 4.014, 18.3], [0.603, 7.092, 22.124], [9.253, 5.597, 19.499], [7.595, 3.278, 23.641], [9.571, 9.054, 18.909], [0.676, 1.511, 19.798], [0.566, 6.657, 19.768], [5.024, 1.376, 14.954], [9.345, 4.428, 23.218], [4.071, 1.535, 20.058], [6.399, 2.831, 14.869], [2.341, 0.431, 21.633], [8.538, 10.111, 15.4], [7.864, 3.832, 16.229], [7.795, 2.787, 18.128], [2.345, 4.427, 23.218], [0.781, 2.504, 18.008], [5.847, 2.959, 21.823], [4.085, 0.18, 16.295], [4.095, 5.719, 23.585], [0.593, 1.841, 22.116], [4.109, 8.527, 23.645], [7.63, 8.341, 18.401], [7.732, 6.893, 19.997], [5.848, 4.429, 23.212], [7.602, 8.528, 23.643], [5.853, 8.211, 21.822], [5.811, 5.847, 19.517], [0.312, 3.244, 16.083], [9.346, 5.688, 21.638], [0.604, 8.096, 18.19], [5.873, 7.263, 18.135], [9.356, 9.68, 23.214], [9.356, 8.209, 21.83], [5.289, 3.783, 13.19], [1.983, 4.011, 18.506], [7.614, 9.155, 13.97], [0.608, 8.524, 23.651], [3.428, 6.512, 14.884], [5.752, 0.698, 19.424], [9.608, 4.806, 16.294], [7.598, 1.844, 22.112], [5.856, 9.677, 23.214], [1.637, 8.556, 14.205], [4.634, 10.004, 18.136], [5.85, 0.435, 21.631], [7.594, 5.72, 23.59], [7.603, 7.094, 22.118], [4.1, 0.468, 23.587], [2.344, 2.956, 21.833], [9.351, 0.434, 21.627], [2.339, 5.683, 21.635], [2.352, 6.823, 17.4], [4.035, 6.923, 20.008], [2.083, 9.173, 18.784], [4.701, 8.556, 9.899], [0.597, 5.716, 23.595], [2.354, 9.677, 23.219], [7.567, 1.757, 19.918], [9.345, 2.962, 21.825], [7.924, 2.973, 12.895], [10.474, 9.076, 16.255], [2.758, 1.718, 17.575], [10.484, 0.175, 14.323], [5.863, 2.065, 17.824], [7.055, 9.68, 19.609], [4.96, 2.334, 11.894], [1.014, 3.827, 14.352], [0.929, 6.933, 13.52], [5.179, 3.926, 15.979], [5.713, 10.182, 13.777], [5.947, 4.965, 11.641], [7.422, 4.521, 19.179], [9.28, 0.419, 19.601], [4.14, 4.739, 14.48], [3.888, 9.965, 12.639], [3.921, 8.152, 18.448], [7.829, 7.608, 12.851], [2.734, 4.391, 15.953], [0.827, 5.95, 15.328], [2.172, 0.088, 15.775], [3.617, 8.128, 13.716], [2.444, 0.458, 19.622], [2.526, 5.545, 19.621]]}, "structure_after_r2SCAN": {"cell_angstrom": [10.5, 10.5, 29.0], "elements": "Si O Si O O O O O O Si O O Si O O O Si O O O Si O O O Si O O O O O Si O Si Si Si Si Si Si O O O O O Si Si O O O Si O O Si O Si Si O O Si O Si O O O O Si O O O O O Si O O O O Hf O O O O Hf O O Hf O Hf Hf O O O O O Hf O Hf O Hf O Hf Hf Hf O Hf O Hf O Hf O Hf O O Hf O O Hf O Hf O O O O O O Hf Hf Hf Hf O O O O Hf O O O O O O O O O Hf O O O O O O O O Mg Mg Mg O Mg Mg O Mg Mg O Mg Mg O O O Mg Mg Mg", "tags": "110101100111101110000000111110101111000111001001001010011001101110010001122221121222121211112112111212122211222112112211121112211222222211112212111111111111111111111111", "positions_angstrom": [[7.781, 1.462, 11.802], [6.319, 0.874, 12.116], [9.562, 9.841, 6.637], [9.397, 4.435, 11.26], [8.583, 8.67, 6.029], [9.029, 0.461, 12.045], [0.485, 2.147, 12.525], [3.155, 3.699, 8.192], [9.185, 4.072, 5.932], [2.25, 6.516, 10.742], [1.19, 10.285, 11.89], [9.809, 6.89, 12.168], [7.57, 7.252, 9.654], [2.905, 9.26, 7.924], [3.072, -0.025, 10.095], [5.787, 3.302, 10.226], [3.244, 9.022, 9.446], [1.441, 1.63, 7.627], [7.373, 2.01, 6.111], [2.531, 6.176, 7.642], [7.741, 3.559, 6.563], [5.068, 5.57, 7.921], [2.299, 7.861, 5.701], [6.284, 1.317, 8.383], [0.004, 0.573, 12.634], [1.474, 2.929, 10.029], [8.978, 6.537, 9.679], [3.48, 5.629, 10.052], [8.932, 1.036, 17.294], [8.574, 0.166, 7.654], [2.11, 5.71, 15.842], [7.752, 3.458, 8.218], [5.588, 7.661, 10.887], [6.883, 2.568, 9.288], [2.792, 0.048, 11.689], [0.93, 9.469, 14.953], [7.122, 0.737, 7.126], [2.515, 6.272, 6.024], [0.587, 4.054, 7.647], [7.147, 9.278, 16.558], [2.997, 1.713, 11.844], [2.388, 6.656, 12.288], [2.121, 0.061, 5.723], [1.067, 1.28, 6.058], [8.547, 4.342, 12.654], [4.037, 5.784, 5.547], [10.129, 0.573, 5.724], [0.891, 5.762, 10.276], [3.575, 5.255, 8.476], [0.416, 9.106, 7.148], [8.971, 6.186, 17.309], [7.108, 8.424, 6.728], [7.427, 5.502, 12.65], [5.492, 5.781, 6.361], [1.964, 9.177, 6.598], [7.187, 8.282, 10.931], [5.104, 7.098, 12.267], [1.657, 3.068, 8.364], [7.347, 8.009, 8.287], [1.752, 2.815, 11.644], [6.266, 6.321, 10.063], [6.373, 9.893, 6.568], [2.196, 7.968, 10.03], [2.11, 3.983, 12.685], [9.912, 5.93, 10.869], [0.985, 2.749, 5.349], [1.237, 5.369, 5.476], [7.99, 1.908, 10.267], [6.233, 7.219, 6.095], [6.572, 4.59, 6.035], [0.334, 4.105, 6.046], [9.546, 4.463, 13.9], [4.616, 8.976, 14.921], [2.025, 7.852, 21.452], [0.262, 2.919, 23.267], [3.773, 6.738, 21.739], [5.519, 5.332, 21.253], [7.386, 1.124, 14.827], [4.141, 4.184, 18.662], [7.278, 0.112, 23.204], [3.517, 3.07, 17.231], [3.769, 2.923, 23.265], [0.268, 0.11, 23.21], [3.767, 1.487, 21.74], [9.384, 3.62, 17.994], [0.273, 6.736, 21.745], [8.9, 5.237, 19.165], [7.265, 2.921, 23.263], [9.249, 8.703, 18.548], [0.288, 1.146, 19.422], [0.214, 6.306, 19.421], [4.795, 1.187, 14.591], [9.016, 4.071, 22.84], [3.775, 1.212, 19.668], [6.118, 2.698, 14.606], [2.012, 0.075, 21.255], [8.436, 10.125, 15.447], [7.56, 3.621, 15.903], [7.451, 2.431, 17.741], [2.015, 4.07, 22.84], [0.487, 2.182, 17.694], [5.517, 2.603, 21.445], [4.031, -0.07, 16.0], [3.766, 5.362, 23.206], [0.263, 1.485, 21.738], [3.78, 8.171, 23.267], [7.29, 8.01, 18.034], [7.393, 6.537, 19.621], [5.518, 4.072, 22.834], [7.273, 8.171, 23.265], [5.524, 7.855, 21.444], [5.492, 5.514, 19.145], [-0.026, 2.9, 15.806], [9.016, 5.331, 21.259], [0.3, 7.765, 17.879], [5.572, 6.912, 17.734], [9.026, 9.323, 22.836], [9.027, 7.853, 21.452], [5.152, 3.681, 12.974], [1.635, 3.705, 18.176], [7.693, 9.046, 13.891], [0.278, 8.168, 23.272], [3.166, 6.271, 14.765], [5.454, 0.315, 19.1], [9.332, 4.525, 16.024], [7.269, 1.487, 21.734], [5.526, 9.32, 22.835], [1.458, 8.35, 13.99], [4.336, 9.645, 17.85], [5.521, 0.078, 21.253], [7.264, 5.364, 23.212], [7.273, 6.738, 21.739], [3.77, 0.112, 23.208], [2.014, 2.599, 21.455], [9.022, 0.078, 21.249], [2.01, 5.327, 21.257], [2.177, 6.429, 17.29], [3.752, 6.596, 19.65], [1.761, 8.843, 18.461], [4.742, 8.471, 9.785], [0.267, 5.36, 23.217], [2.025, 9.321, 22.84], [7.279, 1.396, 19.495], [9.016, 2.605, 21.447], [7.841, 2.856, 12.722], [10.351, 8.93, 16.051], [2.394, 1.396, 17.312], [10.392, 0.072, 14.175], [5.526, 1.658, 17.399], [6.736, 9.279, 19.317], [4.936, 2.215, 11.686], [0.867, 3.486, 14.22], [0.811, 6.672, 13.463], [4.81, 3.671, 15.712], [5.825, 10.056, 13.669], [5.789, 5.004, 11.611], [7.07, 4.151, 18.794], [8.962, 0.052, 19.233], [3.741, 4.48, 14.122], [3.834, 9.69, 12.491], [3.614, 7.806, 18.096], [7.96, 7.514, 12.793], [2.375, 4.072, 15.648], [0.554, 5.82, 15.307], [2.154, -0.158, 15.421], [3.505, 7.91, 13.592], [2.133, 0.14, 19.241], [2.201, 5.278, 19.238]]}, "run_times": ["melt and quench of 2 cells with the learned potential PET-MAD, 64 runs (168 atoms): 2,048 to 5,435 s each on 4 vCPUs (AMD EPYC, Intel Xeon).", "r²SCAN relaxation, 128 runs (168 atoms): 111 to 1,016 s each on 16 vCPUs (AMD EPYC, Intel Xeon).", "HSE06 single point, 4 runs (168 atoms): 385 to 671 s each on 16 vCPUs (AMD EPYC, Intel Xeon)."]}